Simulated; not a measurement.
{"material": "amorphous Zr₉₀Ta₁₀ oxide", "family": "amorphous high-κ oxides", "design": {"base": "Zr", "second": "Ta", "second_percent": 10, "third": null, "third_percent": 0, "fourth": null, "fourth_percent": 0, "nitrogen": 0}, "nominal_atomic_percent": {"O": 67.21, "Ta": 3.28, "Zr": 29.51}, "method": "One cell of this glass, which learned potentials quenched from the melt and DFT then relaxed. One cell's values scatter about the glass's. Springs kept the hot anions from pairing. So fast a quench leaves more disorder than a real glass has, and the composition may really crystallise or unmix. VASP then calculated the cells in r²SCAN+rVV10 at one k-point, without spin. A cell counts as relaxed if no force is over 0.15 eV/Å. A learned potential proposes how the ions follow a strain or a field, and directions in which it slides are pinned. That can leave one cell's modulus a fifth too high. The moduli are Voigt's averages, an upper bound. Neighbours are counted within 1.32 times the cation's usual distance to its three nearest anions, and their means are over the cations. The mean bond length averages each kind of bond's median. The formation energy is from the elements' crystals and molecules, whose runs had their own cutoff and k-meshes, with no correction. The electrons' responses are plain r²SCAN's. The spectrum is of independent electrons on a finer mesh, with the empty bands raised by HSE06's shift. Tauc's line is fitted where α is 30,000 to 200,000 per cm, and no gap is given where it ends well below the cells' lowest transitions. The index is at 633 nm, from ε∞ in a finite field, with that spectrum's dispersion.", "check_against_measurements": {"summary": "Against measurements on dense films and bulk glasses of oxides and oxynitrides, this method's mean error, and its root-mean-square error in a change, were: density 1% low and 5% (45 cases); Young's modulus 18% low and 21% (29 cases); index 1% high and 3% (34 cases); dielectric constant κ 3% low and 37% (76 cases); Tauc gap 13% low and 23% (31 cases, and 1 with no value). Over amorphous materials of all sorts, they were 1% high and 2% for 50 bond lengths, and 1% high and 13% for 53 coordination numbers. No formation energy or thermal conductivity was compared.", "properties": {"density": {"bar": "met", "least_change_taken_as_resolved": "12%"}, "Young's modulus": {"bar": "missed, with an error in a change of 21% (23% among films), against a bar of 11% and 64% for predicting no change", "least_change_taken_as_resolved": "26%"}, "refractive index": {"bar": "missed, with an error in a change of 4.1% among films, against a bar of 3.5% and 19% for predicting no change", "least_change_taken_as_resolved": "7%"}, "dielectric constant κ": {"bar": "missed, with an error in a change of 37% (45% among films), against a bar of 15% and 90% for predicting no change", "least_change_taken_as_resolved": "57%"}, "Tauc gap": {"bar": "missed, with an error in a change of 23%, against a bar of 9% and 39% for predicting no change", "least_change_taken_as_resolved": "26%"}, "mean bond length": {"bar": "missed, with an error in a change of 2.7% among films, against a bar of 2% and 22% for predicting no change", "least_change_taken_as_resolved": "4%"}, "mean coordination number": {"bar": "missed, with an error in a change of 13% (15% among films), against a bar of 10% and 69% for predicting no change", "least_change_taken_as_resolved": "17%"}}}, "known_limit": "In the comparison with measurements, five of nine films with much La or Zr had a calculated κ of 1.6 to 1.8 times the measured one, though two of LaLuO₃ had a third too little. So a rise in κ that comes from adding either may not be real.", "atoms_in_the_cell": {"O": 68, "Ta": 4, "Zr": 29}, "density_g_per_cm3": 5.743, "youngs_modulus_gpa": 139.722, "mean_coordination": 6.455, "mean_bond_length_angstrom": 2.127, "formation_energy_ev_per_atom": -3.557, "bulk_modulus_gpa": 119.855, "shear_modulus_gpa": 53.504, "failures": [], "structure_from_the_learned_potential": {"cubic_cell_side_angstrom": 10.895, "positions_angstrom": {"O": [[7.763, 3.787, 6.706], [0.789, 8.05, 3.045], [7.938, 5.17, 0.341], [1.164, 2.99, 2.917], [6.642, 10.139, 8.829], [0.959, 5.202, 4.864], [8.951, 10.103, 2.802], [9.328, 3.545, 1.887], [0.194, 10.176, 4.086], [8.479, 4.063, 4.241], [7.229, 1.632, 3.177], [8.096, 1.406, 5.736], [9.974, 1.599, 3.757], [7.479, 8.327, 10.481], [2.849, 2.992, 4.923], [10.794, 5.763, 0.035], [5.046, 1.947, 4.164], [10.206, 6.441, 6.659], [10.694, 1.759, 8.446], [5.645, 2.108, 6.645], [5.959, 8.228, 6.849], [3.98, 9.64, 9.956], [4.152, 10.461, 4.399], [4.902, 7.142, 9.308], [2.682, 4.268, 10.324], [7.616, 1.667, 8.292], [2.064, 7.209, 9.5], [7.521, 6.373, 5.911], [4.26, 4.465, 7.575], [6.241, 4.279, 2.963], [1.282, 9.133, 0.701], [5.564, 2.111, 9.837], [10.575, 0.438, 1.234], [6.143, 9.035, 2.925], [6.616, 5.404, 8.106], [9.972, 5.805, 3.129], [5.245, 7.131, 4.61], [6.98, 10.241, 4.982], [1.169, 0.013, 9.663], [2.405, 2.018, 7.282], [1.686, 5.379, 7.715], [9.135, 10.62, 9.801], [10.489, 0.471, 6.394], [5.338, 4.488, 5.262], [10.789, 3.146, 5.867], [4.653, 10.697, 7.071], [2.051, 0.286, 5.433], [9.749, 8.378, 1.066], [3.529, 7.101, 7.19], [10.635, 8.294, 8.765], [1.45, 8.001, 5.507], [7.238, 10.837, 1.128], [2.244, 9.399, 7.64], [1.88, 10.79, 2.545], [8.379, 6.865, 8.745], [8.629, 1.993, 10.841], [6.003, 6.939, 1.108], [5.207, 4.573, 10.027], [3.569, 5.671, 2.87], [0.25, 2.746, 10.815], [8.464, 9.853, 6.998], [9.185, 8.42, 4.909], [9.361, 4.198, 8.562], [4.533, 0.199, 1.505], [3.364, 8.594, 2.576], [2.99, 1.502, 10.6], [4.163, 3.068, 1.729], [7.728, 7.148, 3.037]], "Ta": [[10.614, 1.052, 10.244], [10.865, 9.563, 2.162], [8.597, 5.617, 7.325], [3.991, 3.037, 10.824]], "Zr": [[4.748, 7.243, 2.65], [7.053, 8.178, 4.858], [9.22, 10.546, 5.006], [5.662, 0.175, 3.055], [10.725, 7.023, 4.557], [4.17, 3.966, 3.528], [6.848, 3.058, 4.812], [2.953, 10.516, 0.426], [10.514, 3.942, 3.753], [9.726, 4.153, 10.693], [8.79, 1.422, 2.012], [1.089, 1.269, 3.825], [7.668, 8.691, 1.555], [6.703, 0.155, 6.96], [1.273, 0.378, 7.538], [7.93, 5.184, 2.466], [5.311, 6.18, 6.481], [1.696, 3.911, 6.375], [3.438, 5.651, 9.078], [6.619, 6.406, 10.112], [4.308, 8.907, 8.124], [3.895, 1.247, 5.735], [1.322, 7.468, 7.486], [0.399, 7.615, 10.567], [6.024, 3.426, 8.195], [2.377, 9.359, 4.134], [7.096, 0.728, 10.144], [8.578, 8.978, 8.771], [9.303, 2.336, 7.115]]}}, "structure_relaxed_by_dft": {"cubic_cell_side_angstrom": 10.883, "positions_angstrom": {"O": [[7.759, 3.778, 6.677], [0.783, 8.052, 3.051], [7.917, 5.158, 0.346], [1.158, 2.988, 2.885], [6.639, 10.12, 8.819], [0.99, 5.195, 4.866], [8.952, 10.106, 2.806], [9.326, 3.541, 1.887], [0.2, 10.189, 4.093], [8.474, 4.067, 4.238], [7.238, 1.628, 3.187], [8.088, 1.407, 5.727], [9.971, 1.615, 3.766], [7.481, 8.314, 10.473], [2.801, 2.917, 4.876], [10.754, 5.776, 0.033], [5.042, 1.948, 4.156], [10.189, 6.434, 6.64], [10.688, 1.745, 8.433], [5.647, 2.101, 6.625], [5.957, 8.238, 6.815], [3.971, 9.609, 9.963], [4.163, 10.454, 4.402], [4.918, 7.111, 9.217], [2.68, 4.295, 10.36], [7.613, 1.672, 8.286], [2.075, 7.206, 9.503], [7.495, 6.36, 5.895], [4.227, 4.448, 7.559], [6.226, 4.254, 2.965], [1.291, 9.143, 0.722], [5.559, 2.099, 9.821], [10.567, 0.454, 1.238], [6.144, 9.024, 2.929], [6.615, 5.367, 8.086], [9.958, 5.806, 3.132], [5.227, 7.113, 4.61], [6.955, 10.242, 4.98], [1.162, 10.878, 9.667], [2.41, 2.019, 7.272], [1.672, 5.374, 7.728], [9.12, 10.614, 9.787], [10.486, 0.483, 6.373], [5.298, 4.485, 5.252], [10.8, 3.146, 5.864], [4.656, 10.691, 7.081], [2.065, 0.244, 5.461], [9.75, 8.392, 1.073], [3.503, 7.1, 7.163], [10.621, 8.282, 8.77], [1.425, 8.012, 5.512], [7.247, 10.828, 1.129], [2.243, 9.38, 7.652], [1.88, 10.793, 2.57], [8.35, 6.86, 8.708], [8.631, 2.0, 10.831], [5.923, 6.945, 1.047], [5.203, 4.554, 10.001], [3.557, 5.651, 2.854], [0.255, 2.754, 10.788], [8.466, 9.838, 6.981], [9.157, 8.407, 4.87], [9.341, 4.182, 8.545], [4.531, 0.213, 1.507], [3.364, 8.583, 2.59], [2.991, 1.501, 10.549], [4.186, 3.03, 1.727], [7.667, 7.119, 2.999]], "Ta": [[10.594, 1.051, 10.232], [10.866, 9.58, 2.182], [8.576, 5.6, 7.298], [3.99, 3.034, 10.81]], "Zr": [[4.743, 7.227, 2.644], [7.025, 8.174, 4.861], [9.206, 10.549, 4.998], [5.67, 0.179, 3.056], [10.704, 7.019, 4.556], [4.15, 3.941, 3.517], [6.833, 3.053, 4.806], [2.946, 10.517, 0.439], [10.515, 3.937, 3.75], [9.717, 4.151, 10.672], [8.794, 1.436, 2.015], [1.109, 1.297, 3.871], [7.682, 8.697, 1.553], [6.705, 0.146, 6.948], [1.284, 0.376, 7.537], [7.922, 5.161, 2.473], [5.291, 6.177, 6.484], [1.73, 3.918, 6.372], [3.423, 5.643, 9.072], [6.613, 6.39, 10.104], [4.292, 8.904, 8.126], [3.906, 1.229, 5.732], [1.317, 7.456, 7.481], [0.419, 7.621, 10.573], [6.022, 3.4, 8.181], [2.374, 9.347, 4.155], [7.096, 0.729, 10.132], [8.568, 8.956, 8.758], [9.306, 2.339, 7.098]]}}, "run_times": ["melt and quench on the learned potential PET-MAD-S 1.6 (with VASP's single points, to correct its pressure), 6 runs (97 to 101 atoms): 6,954 to 13,055 s each on 4 vCPUs (AMD EPYC).", "r²SCAN+rVV10 relaxation in VASP, 6 runs (97 to 101 atoms): 457 to 972 s each on 16 vCPUs (AMD EPYC, Intel Xeon).", "r²SCAN response to a field in VASP, 4 runs (97 to 101 atoms): 1,179 to 2,074 s each on 16 vCPUs (AMD EPYC, Intel Xeon).", "r²SCAN+rVV10 force constants in VASP, 4 runs (97 to 101 atoms): 483 to 661 s each on 16 vCPUs (AMD EPYC, Intel Xeon).", "r²SCAN+rVV10 elastic constants in VASP, 6 runs (97 to 101 atoms): 647 to 1,115 s each on 16 vCPUs (AMD EPYC).", "HSE06 levels in VASP, 4 runs (97 to 101 atoms): 208 to 676 s each on 16 vCPUs (AMD EPYC, Intel Xeon).", "r²SCAN optical spectrum in VASP, 4 runs (97 to 101 atoms): 568 to 941 s each on 16 vCPUs (AMD EPYC, Intel Xeon)."]}